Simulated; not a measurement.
{"material": "amorphous SiO₂/largely crystalline HfO₂ with an oxide layer of 75% Ti and 25% Sr", "family": "dipole layers between amorphous silica and largely crystalline hafnia", "design": {"dopant": "Ti", "codopant": "Sr", "share": 25}, "added_cations_1e14_per_cm2": {"Sr": 1.81, "Ti": 5.44}, "method": "Learned potentials made this structure. NEP89 quenched the two films, and PET-MAD relaxed them, and then, with every mass set to 25 u, melted the middle of the stack at 5000 K, held it at 3200 K for 4.5 ps, cooled it to 1400 K in 9 ps and then to 100 K, and relaxed it. r²SCAN at 500 eV (PAW, Γ point, dipole correction) then relaxed it for up to 12 steps, towards 0.12 eV/Å. Atoms tagged 0 stayed where the potentials put them, and those tagged 2 moved as one body. The undoped stacks' and crystalline oxides' values were calculated beforehand in the DFT code, with the same PAW files. A threshold shift is the vacuum step of a blank, which is the same stack with a layer of HfO₂, less this stack's.", "check_against_measurements": "This method missed its check: for six elements, differences between mean shifts were 0.32 V off, where 0.25 was allowed and predicting no change gives 0.44. That supports a large change's direction, and not its size. The other quantities are unchecked. Measured with Sr alone, in other stacks: the most negative of five caps of unknown dose (Kirsch et al., Applied Physics Letters, 2008), whose shifts were 0.25 to 0.6 V in size (Sivasubramani et al., VLSI Symposium 2007). Measured with Ti alone, in other stacks: about +0.25 V for 1 nm of its oxide (Maeng et al., Applied Physics Letters 96, 082905, 2010).", "limits": "There is no silicon channel, gate metal or fixed charge, and the layer was put at the interface by hand. The potentials have no explicit long-range electrostatics. PET-MAD's energies favour large dipoles more than r²SCAN's do, so it probably exaggerates differences between layers. The slab's free faces can set its gap. The melt's height is fixed by an assumed volume for each oxide, which the added thickness mostly repeats.", "note": "This is one small glass. Its step scatters from glass to glass by 0.6 to 1.2 V, depending on the layer, so only the mean of many is a prediction. A state's shares are as the DFT code divides it among the atoms, and another division would give other shares.", "zero_of_the_shifts": "The blank only adds HfO₂ to HfO₂, which should shift nothing, yet its vacuum step lies 0.26 ± 0.05 V from that of the stack with no layer, for an unknown cause. So the zero of these shifts is unsure by about that much, and those from the blank were mostly more negative than the measured ones.", "threshold_shift_of_all_cells_V": {"mean": -0.443, "standard_error": 0.079, "cells": 128, "mean_from_the_stack_with_no_layer": -0.178}, "r2SCAN": {"vacuum_step_hafnia_less_silica_eV": -1.209, "slab_gap_eV": 2.955, "highest_filled_state_shares": {"O": 0.93, "Si": 0.01, "Hf": 0.05, "Ti": 0.0, "Sr": 0.0}, "lowest_empty_state_shares": {"O": 0.21, "Si": 0.01, "Hf": 0.01, "Ti": 0.77, "Sr": 0.0}, "threshold_shift_V": -0.13, "largest_force_left_eV_per_angstrom": 0.077, "dopants": {"Sr": {"effective_coordination_number": 5.43, "oxygen_bond_angstrom": 2.567, "share_of_its_oxygens_on_Si": 0.6, "share_of_its_oxygens_on_Hf": 0.5}, "Ti": {"effective_coordination_number": 4.31, "oxygen_bond_angstrom": 1.86, "share_of_its_oxygens_on_Si": 0.55, "share_of_its_oxygens_on_Hf": 0.27}}, "Si_O_Si_bridges": 41, "oxygens_on_one_Si": 14, "O_O_bonds": 0}, "structure_from_the_learned_potentials": {"cell_angstrom": [10.5, 10.5, 29.0], "elements": "O Si O O O O Si O O O Si O O O Si O O Si O Si O Si O O O Si O Si Si O Si Si O O O O Si O O O O O Si O O O O O Si Si Si Si O O O O O O O O Si O O Si Si Si O O Si O Si O Hf O O O Hf Hf Hf O O O Hf Hf O O O Hf Hf O O Hf O O O O Hf O O Hf Hf Hf O O O O O O Hf O Hf O O O O O Hf O Hf Hf O Hf O Hf O O O O O O Hf O Hf O O O O O Hf Hf O O O O O Ti Sr O O O O Ti O O O Ti O O O Ti O Ti O O Ti Sr", "tags": "1010111101100101101110101000101111011100001000010010101001000001011011002222222111221221121211111221122211222111212121212121212122112212121112111111111111111111111111", "positions_angstrom": [[4.837, 7.475, 14.269], [9.276, 6.598, 8.786], [0.285, 1.835, 16.755], [2.996, 5.014, 5.069], [8.722, 1.539, 11.043], [0.561, 8.507, 14.663], [9.738, 2.156, 12.141], [9.798, 6.228, 14.969], [1.563, 6.036, 6.8], [8.556, 6.458, 10.241], [0.105, 9.502, 10.905], [9.256, 2.443, 7.353], [2.486, 1.594, 8.793], [1.63, 0.257, 15.064], [8.118, 1.306, 7.242], [9.29, 9.913, 9.919], [4.565, 5.355, 12.532], [5.619, 5.34, 8.34], [8.963, 0.196, 15.117], [2.848, 0.385, 9.826], [5.99, 2.095, 12.222], [3.418, 9.474, 7.323], [0.541, 2.783, 11.341], [8.483, 7.932, 8.267], [3.998, 0.83, 10.921], [4.455, 5.193, 5.772], [5.246, 6.572, 5.409], [1.819, 4.564, 6.136], [5.454, 0.672, 11.618], [4.248, 5.209, 7.43], [1.77, 1.279, 16.316], [0.365, 3.934, 10.211], [10.066, 9.725, 12.406], [1.287, 6.547, 12.993], [0.328, 7.123, 8.732], [5.634, 7.507, 11.565], [0.696, 6.914, 14.469], [1.104, 5.293, 10.665], [0.644, 3.569, 8.64], [4.739, 2.2, 7.486], [10.146, 8.079, 6.358], [4.772, 8.794, 6.747], [8.496, 5.171, 11.224], [6.522, 4.073, 7.821], [7.016, 1.912, 6.208], [3.622, 9.763, 8.926], [6.17, 6.789, 7.868], [6.649, 10.471, 10.756], [5.922, 2.996, 6.73], [5.887, 7.631, 6.494], [8.026, 0.506, 10.024], [8.675, 8.676, 6.842], [7.158, 8.377, 14.336], [8.685, 10.321, 6.891], [1.44, 10.391, 10.492], [0.257, 4.085, 6.033], [2.465, 3.141, 6.657], [0.66, 7.98, 10.942], [2.119, 8.528, 7.176], [7.323, 1.287, 8.657], [10.026, 3.853, 7.487], [3.101, 0.407, 6.59], [5.366, 3.873, 5.47], [4.597, 6.272, 11.201], [0.922, 7.451, 7.239], [6.928, 3.364, 12.647], [7.028, 4.494, 11.488], [9.201, 5.213, 7.887], [1.521, 6.689, 11.403], [5.128, 5.475, 9.876], [3.167, 1.871, 7.338], [7.318, 8.254, 6.004], [9.682, 2.424, 22.402], [8.327, 9.428, 23.862], [3.076, 5.924, 23.872], [8.326, 5.923, 23.863], [9.694, 5.923, 22.395], [7.025, 4.171, 23.501], [9.694, 9.425, 22.393], [1.955, 2.672, 19.217], [3.791, 4.582, 15.099], [6.997, 6.085, 19.785], [1.78, 7.673, 23.502], [7.032, 7.674, 23.493], [1.717, 5.757, 20.121], [8.268, 0.688, 21.912], [5.877, 2.426, 23.93], [8.029, 0.537, 19.924], [8.26, 7.718, 19.624], [3.018, 4.166, 21.921], [1.809, 4.815, 17.65], [1.772, 0.676, 23.509], [9.196, 5.41, 12.631], [2.746, 2.527, 15.986], [9.483, 5.956, 20.291], [9.354, 7.23, 18.111], [5.266, 9.281, 18.367], [0.624, 2.424, 23.931], [5.547, 4.172, 22.117], [3.04, 4.251, 19.696], [0.141, 1.979, 18.822], [4.442, 5.924, 22.399], [0.298, 4.171, 22.119], [5.886, 5.929, 23.922], [9.408, 2.346, 20.361], [4.22, 2.503, 20.228], [3.031, 7.676, 21.918], [5.546, 0.678, 22.117], [4.43, 2.425, 22.408], [9.824, 4.06, 18.534], [2.946, 0.822, 19.597], [4.31, 5.92, 20.182], [5.888, 9.422, 23.923], [6.965, 2.352, 19.859], [5.557, 7.676, 22.105], [4.204, 7.516, 18.194], [7.025, 0.677, 23.5], [4.432, 4.223, 18.176], [4.442, 9.426, 22.401], [0.31, 5.97, 18.607], [3.068, 2.427, 23.89], [2.902, 7.463, 19.799], [8.269, 4.165, 21.913], [8.231, 4.22, 19.744], [0.635, 5.928, 23.926], [3.849, 9.388, 20.029], [3.076, 9.427, 23.873], [8.717, 3.568, 15.596], [0.298, 0.678, 22.118], [3.017, 0.688, 21.922], [5.703, 5.893, 18.257], [0.766, 4.054, 14.687], [1.774, 4.171, 23.508], [8.319, 2.426, 23.881], [2.495, 0.393, 17.479], [0.309, 7.675, 22.109], [6.968, 4.24, 18.13], [8.282, 7.676, 21.908], [5.683, 2.602, 18.384], [8.563, 1.739, 16.272], [9.27, 9.428, 20.293], [0.634, 9.421, 23.924], [1.492, 7.703, 18.478], [6.794, 9.467, 19.648], [1.03, 0.398, 19.597], [5.806, 8.45, 13.099], [4.792, 1.296, 15.1], [6.565, 1.849, 16.646], [8.529, 2.991, 12.989], [3.097, 6.898, 11.013], [8.822, 1.02, 18.156], [6.21, 7.884, 15.826], [5.234, 10.238, 12.959], [6.726, 7.831, 17.706], [6.295, 3.927, 14.02], [10.45, 10.279, 14.135], [1.833, 6.38, 15.516], [10.484, 1.483, 13.373], [4.818, 0.745, 18.414], [5.089, 5.358, 14.315], [5.108, 9.334, 16.277], [9.557, 4.542, 14.344], [9.251, 4.08, 10.293], [5.861, 6.064, 16.08], [2.101, 4.451, 15.876], [2.401, 8.601, 16.39]]}, "structure_after_r2SCAN": {"cell_angstrom": [10.5, 10.5, 29.0], "elements": "O Si O O O O Si O O O Si O O O Si O O Si O Si O Si O O O Si O Si Si O Si Si O O O O Si O O O O O Si O O O O O Si Si Si Si O O O O O O O O Si O O Si Si Si O O Si O Si O Hf O O O Hf Hf Hf O O O Hf Hf O O O Hf Hf O O Hf O O O O Hf O O Hf Hf Hf O O O O O O Hf O Hf O O O O O Hf O Hf Hf O Hf O Hf O O O O O O Hf O Hf O O O O O Hf Hf O O O O O Ti Sr O O O O Ti O O O Ti O O O Ti O Ti O O Ti Sr", "tags": "1010111101100101101110101000101111011100001000010010101001000001011011002222222111221221121211111221122211222111212121212121212122112212121112111111111111111111111111", "positions_angstrom": [[4.92, 7.554, 14.21], [9.276, 6.598, 8.786], [0.383, 1.89, 16.643], [2.996, 5.014, 5.069], [8.799, 1.566, 10.988], [0.662, 8.522, 14.581], [9.795, 2.17, 12.114], [9.914, 6.259, 14.967], [1.563, 6.036, 6.8], [8.561, 6.484, 10.237], [0.14, 9.522, 10.883], [9.256, 2.443, 7.353], [2.486, 1.594, 8.793], [1.712, 0.275, 14.969], [8.118, 1.306, 7.242], [9.331, 9.923, 9.882], [4.613, 5.398, 12.52], [5.619, 5.34, 8.34], [9.039, 0.169, 15.082], [2.878, 0.4, 9.83], [6.04, 2.124, 12.225], [3.418, 9.474, 7.323], [0.593, 2.823, 11.336], [8.483, 7.932, 8.267], [4.061, 0.873, 10.881], [4.455, 5.193, 5.772], [5.246, 6.572, 5.409], [1.819, 4.564, 6.136], [5.499, 0.706, 11.612], [4.248, 5.209, 7.43], [1.852, 1.305, 16.212], [0.408, 3.964, 10.205], [10.066, 9.735, 12.367], [1.329, 6.538, 12.923], [0.328, 7.123, 8.732], [5.697, 7.528, 11.504], [0.796, 6.931, 14.405], [1.163, 5.323, 10.606], [0.644, 3.569, 8.64], [4.739, 2.2, 7.486], [10.146, 8.079, 6.358], [4.772, 8.794, 6.747], [8.522, 5.204, 11.221], [6.522, 4.073, 7.821], [7.016, 1.912, 6.208], [3.622, 9.763, 8.926], [6.17, 6.789, 7.868], [6.712, 10.49, 10.782], [5.922, 2.996, 6.73], [5.887, 7.631, 6.494], [8.072, 0.517, 10.012], [8.675, 8.676, 6.842], [7.267, 8.391, 14.229], [8.685, 10.321, 6.891], [1.482, 10.426, 10.522], [0.257, 4.085, 6.033], [2.465, 3.141, 6.657], [0.722, 8.013, 10.904], [2.119, 8.528, 7.176], [7.323, 1.287, 8.657], [10.026, 3.853, 7.487], [3.101, 0.407, 6.59], [5.366, 3.873, 5.47], [4.644, 6.299, 11.182], [0.922, 7.451, 7.239], [6.988, 3.394, 12.628], [7.064, 4.502, 11.45], [9.201, 5.213, 7.887], [1.579, 6.715, 11.345], [5.144, 5.461, 9.874], [3.167, 1.871, 7.338], [7.318, 8.254, 6.004], [9.775, 2.526, 22.297], [8.42, 9.529, 23.758], [3.17, 6.025, 23.768], [8.42, 6.025, 23.759], [9.788, 6.024, 22.291], [7.119, 4.273, 23.397], [9.788, 9.527, 22.289], [2.098, 2.767, 19.032], [3.918, 4.587, 15.066], [7.109, 6.18, 19.699], [1.873, 7.775, 23.398], [7.125, 7.776, 23.389], [1.827, 5.845, 19.999], [8.362, 0.789, 21.808], [5.97, 2.528, 23.826], [8.156, 0.626, 19.826], [8.367, 7.816, 19.5], [3.112, 4.268, 21.817], [1.877, 4.877, 17.522], [1.866, 0.777, 23.405], [9.199, 5.462, 12.631], [2.826, 2.55, 15.878], [9.595, 6.063, 20.176], [9.466, 7.335, 17.994], [5.368, 9.39, 18.272], [0.718, 2.526, 23.827], [5.641, 4.273, 22.013], [3.148, 4.336, 19.601], [0.252, 2.113, 18.705], [4.536, 6.026, 22.295], [0.392, 4.273, 22.014], [5.98, 6.031, 23.817], [9.52, 2.449, 20.254], [4.325, 2.599, 20.128], [3.124, 7.778, 21.813], [5.64, 0.78, 22.013], [4.524, 2.527, 22.304], [9.921, 4.16, 18.434], [3.035, 0.922, 19.491], [4.418, 6.018, 20.065], [5.981, 9.524, 23.819], [7.069, 2.425, 19.75], [5.651, 7.777, 22.001], [4.311, 7.619, 18.09], [7.119, 0.778, 23.396], [4.535, 4.318, 18.081], [4.535, 9.527, 22.297], [0.414, 6.064, 18.494], [3.162, 2.528, 23.786], [3.004, 7.562, 19.686], [8.363, 4.267, 21.809], [8.334, 4.312, 19.643], [0.729, 6.029, 23.822], [3.955, 9.487, 19.921], [3.169, 9.529, 23.769], [8.817, 3.616, 15.568], [0.392, 0.78, 22.014], [3.111, 0.789, 21.818], [5.799, 5.984, 18.196], [0.858, 4.095, 14.575], [1.867, 4.273, 23.404], [8.412, 2.528, 23.777], [2.576, 0.422, 17.38], [0.402, 7.776, 22.004], [7.067, 4.334, 18.047], [8.375, 7.778, 21.804], [5.789, 2.69, 18.289], [8.662, 1.76, 16.179], [9.384, 9.517, 20.181], [0.728, 9.523, 23.82], [1.613, 7.785, 18.356], [6.902, 9.584, 19.531], [1.122, 0.541, 19.519], [5.888, 8.489, 13.029], [4.858, 1.313, 15.072], [6.675, 1.902, 16.564], [8.575, 2.986, 12.958], [3.153, 6.931, 10.97], [8.945, 1.119, 18.062], [6.335, 7.951, 15.753], [5.256, 10.269, 12.942], [6.841, 7.917, 17.632], [6.404, 4.006, 13.998], [10.516, 10.28, 14.086], [1.975, 6.414, 15.408], [10.54, 1.496, 13.342], [4.893, 0.846, 18.273], [5.178, 5.414, 14.284], [5.253, 9.422, 16.181], [9.635, 4.588, 14.318], [9.301, 4.125, 10.305], [5.941, 6.151, 16.016], [2.191, 4.478, 15.778], [2.539, 8.642, 16.26]]}, "run_times": ["melt and quench of 2 cells with the learned potential PET-MAD, 64 runs (166 atoms): 2,059 to 6,243 s each on 4 vCPUs (AMD EPYC, Intel Xeon).", "r²SCAN relaxation, 128 runs (166 atoms): 95 to 902 s each on 16 vCPUs (AMD EPYC, Intel Xeon).", "HSE06 single point, 4 runs (166 atoms): 474 to 616 s each on 16 vCPUs (AMD EPYC)."]}